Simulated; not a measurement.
{"formula": "Rb2Te3", "space_group": "Pnma", "property": "point defect", "of": {"defect": "Br on Te's site", "site": ["Te", "4c", 0.0139, 0.25, 0.7024]}, "method": {"name": "HSE06 supercell at one k-point, with the atoms held where r²SCAN+rVV10 left them after a search in PBEsol, and corrected for its size", "program": "VASP 6.6.1, with our DFT code for the band gap and the permittivities, and pydefect 0.10.1 for the correction", "known_error": "Twenty donors' levels were 0.13 eV from measured ones on average, but the eight deeper than 0.1 eV were 0.3 off and the worst 1.2; it binds localised holes less deeply than our study in r²SCAN, by up to 2 eV in the widest gaps."}, "notes": ["Charges from +1 to −1 were calculated, in a supercell of 60 atoms whose images lie 10.6 Å apart. There, at one mean-value k-point, away from Γ, VASP relaxed 13 defect structures with PBEsol, and then, with r²SCAN+rVV10, the best at each charge that the defect held. A relaxation stops, often at its first step in the second functional, once it is predicted to gain under 4 meV more in the first or 8 meV in the second, and that gain is counted. One that runs out of steps may have up to 50 meV left. The size correction (after Kumagai and Oba) uses a static permittivity of 5.3 to 17.6 by axis. Of three sites it is on the one that is lowest at a charge of +1, by 0.00 and 0.95 eV in PBEsol. Its other charges were started only there, and on another site its levels may differ.", "VASP then ran HSE06 on four of the defect's structures and on the perfect cell, with the atoms held. Those are the states that were stable in r²SCAN or might become so, and the hybrid hasn't tested any other charge. The valence-band top is the perfect cell's highest level, moved by r²SCAN's step from its k-point to the true top, and the gap of 1.4 eV is HSE06's by our DFT code. These values leave out spin–orbit coupling, which hardly changes the ground state's gap.", "Only the nearest neighbours are listed, so longer bonds may be left out.", "The remaining notes are on the crystal's structure and ground state.", "Without spin–orbit coupling, a narrow gap in r²SCAN+rVV10 of a compound of Sb, Te, Hg or Tl can be too wide as well as too narrow."], "structure": {"cell": {"a": 16.203, "b": 10.618, "c": 4.646}, "sites": [["Rb", "8d", 0.1234, 0.0314, 0.2188], ["Te", "4c", 0.0139, 0.25, 0.7024], ["Te", "4c", 0.2413, 0.25, 0.7822], ["Te", "4c", 0.376, 0.25, 0.1744]], "relaxed_in": "r²SCAN+rVV10", "starting_structure": "a measured one from the Crystallography Open Database"}, "values": {"host_band_gap_eV": 1.39, "stable_charges": [1, -1], "further_charges_may_be_stable": true, "transition_levels": [{"charges": "+1/-1", "above_valence_band_eV": 0.65, "below_conduction_band_eV": 0.73}]}, "ground_state": {"method": "r²SCAN+rVV10", "program": "our DFT code", "energy_above_hull_meV_per_atom": 0, "magnetic_order": "none"}, "notes_on_the_results": {"notes": ["As the Fermi level rises through the gap, the defect's charge goes from +1 to −1. (+1/−1) lies 0.65 eV above the valence-band top and 0.73 eV below the conduction-band bottom. It takes more than one electron at once, but there the charge 0 lies 0.02 eV higher, so near that a negative U isn't shown.", "Counting from the valence-band top, the study from r²SCAN+rVV10's energies, in the same gap, has (+1/0) at 0.58 eV; (0/−1) at 0.64 eV. That study's energy at a charge of 0 isn't plain r²SCAN's, whose self-interaction tends to spread a carrier. The trapped hole's energy is taken from its orbital, as calculated in the same structure without that carrier.", "At a charge of +1, it has 3 Te at 3.30 to 3.87 Å and 6 Rb at 3.60 to 3.66 Å, where Te had 3 Te at 2.84 to 3.70 Å and 6 Rb at 3.68 to 3.78 Å. At a charge of −1, it has 6 Rb at 3.53 to 3.57 Å and 3 Te at 3.65 to 4.27 Å, where Te had 3 Te at 2.84 to 3.70 Å and 4 Rb at 3.68 to 3.74 Å, and one Te atom has moved 1.4 Å away from the defect's site.", "With self-interaction taken out, the study in r²SCAN traps a hole 0.64 eV from the valence-band top, at a charge of 0. Methods can differ by half an eV or more on such a carrier, even on one structure."]}, "run_times": {"this_property": ["Our DFT code, r²SCAN single point, 2 runs (20 atoms): 14 s (16 k-points) and 23 s (48 k-points) on 4 vCPUs.", "Our DFT code, r²SCAN single point with band energies, 4 runs (20 atoms, 36 k-points): from 42 s (bands at 4 k-points) to 93 s (bands at 19 k-points) on 4 vCPUs, summing to 5.1 min.", "Our DFT code, HSE06 single point with band energies (20 atoms, 10 k-points, bands at 4 k-points): 2.5 min on 32 vCPUs (Intel Xeon).", "Our DFT code, r²SCAN single point with band energies (20 atoms, 30 k-points, bands at 4 k-points): 60 s on 4 vCPUs (Intel Xeon).", "Our DFT code, r²SCAN DFPT Γ-point phonons, permittivity and Born charges with their ground state (20 atoms, 36 k-points, 108-point k-mesh for the density and further k-points of its own for the field's response): 11 min on 16 vCPUs (Intel Xeon).", "pydefect, finite-size charge corrections, 32 runs: 2 to 8 s each on 4 vCPUs (AMD EPYC), summing to 1.8 min.", "Its runs, timed or not, include those on the perfect crystal, and the semilocal search for the defect's structures."]}}